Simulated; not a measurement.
{"formula": "Sr3Pt2Ga4", "space_group": "C2/m", "property": "optical response and colour of a metal", "method": {"name": "r²SCAN", "program": "dft", "known_error": "In our tests on 21 metals, its reflectance near 633 nm missed the measured one by 4 percentage points in the median, but by 19 to 28 in copper, TiN and AuAl₂, and in an earlier test by 38 in VN."}, "notes": ["The spectrum is that of independent particles, without local fields or spin–orbit coupling. The free electrons' damping isn't calculated, but taken as 0.1 eV. The transitions between bands are smeared by 0.1 eV, and their lifetimes, which would smooth peaks and dips, are left out.", "A reflectance is a flat surface's at normal incidence, and the colour is that of its mirror reflection in daylight. They and ε are means over polarisations. The film is free-standing and has that mean ε, and the sunlight is AM1.5G. The sphere is far smaller than the wavelength, and a value for a range is a mean over photon energy. The dip is the lowest clear local minimum from 390 to 750 nm, and its place is only rough.", "The lowest plasmon is taken as the first energy at which ε₁ rises through zero with an ε₂ under 2, or under 5 if that zero is sharp. The strongest peak of energy loss can lie far higher. Over 8 eV ε₁ often grazes zero, so the plasmon can be many eV wide, and another zero could have counted. Its energy hasn't been tested against measurement."], "structure": {"cell": {"a": 11.84, "b": 4.309, "c": 8.829, "beta": 100.39}, "sites": [["Sr", "2a", 0, 0, 0], ["Sr", "4i", 0.3293, 0, 0.3391], ["Pt", "4i", 0.3872, 0, 0.7235], ["Ga", "4i", 0.0529, 0, 0.3804], ["Ga", "4i", 0.2755, 0, 0.9397]], "relaxed_in": "r²SCAN", "starting_structure": "a calculated one from the Alexandria database"}, "values": {"unscreened_plasma_energy_of_free_electrons_eV": 4.25, "least_unscreened_plasma_energy_over_polarisations_eV": 3.09, "polarisation_of_plasmon_and_onset": "in the direction in which the crystal conducts best", "lowest_plasmon_eV": 11.44, "interband_onset_eV": null, "reflectance_percent": {"450 nm": 51, "550 nm": 57, "633 nm": 62, "650 nm": 62}, "permittivity_at_633_nm": {"ε1": -13, "ε2": 13}, "dip_in_reflectance": {"wavelength_nm": 720, "reflectance_percent": 58}, "interband_ε2": {"0.5 eV": 74, "0.75 eV": 31, "1 eV": 19, "1.25 eV": 18, "1.5 eV": 20, "2 eV": 11, "3 eV": 5.1, "5 eV": 3.9}, "plasmonic_quality_−ε1/ε2_at_633_nm": 0.99, "colour_CIELAB": {"L*": 81, "a*": 1, "b*": 7, "C*": 8}, "sunlight_absorbed_by_an_opaque_piece_percent": 38, "daylight_through_a_10_nm_film_percent": 43, "width_of_hyperbolic_range_eV": 0.0, "absorption_of_a_small_sphere_in_water_um2_per_um3": {"400 to 700 nm": 30, "700 to 1350 nm": 8.9}, "mean_interband_ε2_from_800_to_2500_nm": 28}, "ground_state": {"method": "r²SCAN", "program": "dft", "energy_above_hull_meV_per_atom": 44, "magnetic_order": "none"}, "notes_on_the_results": {"notes": ["The free electrons' plasma energy is 4.25 eV (5.0 along b, 4.5 at 22° from c and 3.1 at 32° from a). The plasmon is given for light polarised in the direction in which the crystal conducts best. With the transitions between bands, the lowest plasmon lies at 11.44 eV, where that polarisation's ε₁ rises through zero and ε₂, with the free electrons' part, is 0.77.", "For light polarised in the direction in which the crystal conducts best, the ε₂ of the transitions between bands is already over 1 at 0.3 eV, the lowest energy that is looked at, so no onset is given. A clear window, in which it stays under 1 just above the plasmon, is looked for only where the plasmon lies under 5 eV.", "At 633 nm, by axis, ε is −21 + 13i at 31° from c, −16 + 20i along b and −0.53 + 5.2i at 42° from a. Depending on the polarisation, the reflectance runs from 34 to 81%, a contrast of 47 points.", "Between 0.5 and 5 eV, a small sphere of it in water absorbs with its most prominent peak at 2.92 eV, where its cross-section for each volume is 62 μm² per μm³ and ε is −3.5 + 2.7i for the polarisation that absorbs most. By 5 eV that cross-section has risen further, to 90. The sphere's plasmon needs ε₁ near −3.5 and a small ε₂.", "From 2.06 eV to 7.57 eV, ε₁ is negative for one polarisation and positive for another. But to count as hyperbolic it has to be larger in size than ε₂ in both, and no such range is 0.05 eV wide. Within that stretch it comes nearest at 2.68 eV, where ε is −6.4 + 3.9i at 34° from c and 3.1 + 4.9i at 44° from a.", "The remaining notes are on the crystal's structure and ground state.", "Another structure of this formula, one from Alexandria in space group C2/m too but with its atoms arranged differently, lies 6 meV per atom below the crystal."]}, "run_times": {"this_property": ["r²SCAN single point with independent-particle optics (9 atoms, 300 k-points, 148 bands, k·p interpolation between the k-points): 2.7 min on 4 vCPUs (Intel Xeon)."]}}